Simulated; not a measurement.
{"formula": "NiFe2O4", "space_group": "Imma", "property": "the elastic constants, and the bulk, shear and Young's moduli, in a hybrid", "method": {"name": "small strains in a hybrid, starting from the crystal as relaxed in r²SCANh", "program": "dft", "run_in": "r²SCANh", "as_run": ["The DFT code strained the relaxed crystal in r²SCANh. Its stresses aren't corrected for its coarse k-mesh, since r²SCAN may not hold this insulator's state."], "by_quantity": ["elastic constant C₁₁, elastic constant C₁₂, elastic constant C₁₃, elastic constant C₃₃, elastic constant C₄₄, elastic constant C₆₆: r²SCANh; in the model cell's axes, which needn't be the real crystal's"], "in_general": "The crystal is strained slightly along each independent direction, in the hybrid that relaxed it and its own magnetic order. Each cell's atoms are relaxed on a coarse k-mesh, and r²SCAN's change of stress on a fine one corrects for that, except in a magnetic or correlated insulator, or where a strain nearly closes r²SCAN's gap. The moduli are Hill's means at 0 K. The DFT code relaxes the crystal and each strained cell's atoms, and gives the stresses. Our own scripts combine them and fit the constants.", "caveats": ["The real crystal is a cubic inverse spinel, with Ni and Fe mixed on the octahedral sites. This is an ordered model of it, in Imma, whose a and b axes lie at 45° to the cube's."]}, "notes": ["The DFT code strained the relaxed crystal in r²SCANh. Its stresses aren't corrected for its coarse k-mesh, since r²SCAN may not hold this insulator's state."], "structure": {"cell": {"a": 5.895, "b": 5.878, "c": 8.275}, "sites": [["Ni", "4a", 0, 0, 0], ["Fe", "4c", 0.25, 0.25, 0.25], ["Fe", "4e", 0, 0.25, 0.6214], ["O", "8h", 0, 0.0143, 0.2484], ["O", "8i", 0.2411, 0.25, 0.0091]], "relaxed_in": "r²SCANh", "starting_structure": "a calculated one from the Materials Project"}, "values": {"bulk_modulus_in_GPa": 206, "shear_modulus_in_GPa": 78, "Young's_modulus_in_GPa": 208}, "notes_on_the_results": {"notes": ["Elastic constants in GPa (atoms relaxed under strains of about 1%, x along a and y in the plane of a and b): C₁₁ = 330, C₁₂ = 134, C₁₃ = 156, C₂₂ = 316, C₂₃ = 171, C₃₃ = 283, C₄₄ = 87.0, C₅₅ = 91.7, C₆₆ = 63.6.", "A polycrystal, by Hill's mean: bulk modulus 206 GPa, shear modulus 78.3 GPa, Young's modulus 208 GPa, Poisson's ratio 0.33."]}, "run_times": {"this_calculation": ["r²SCANh relaxation in a fixed cell for the elastic constants, 7 runs (14 atoms, 4×4×4 k-mesh, spin-polarised): from 4.5 min (3 steps) to 26 min (6 steps) on 16 vCPUs, summing to 85 min."]}}